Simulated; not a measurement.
{"formula": "Cs2W(O2)4", "space_group": "P2_1/c", "property": "refractive index and optical absorption", "method": {"name": "r²SCAN by independent particles, moved to HSE06's gap, without excitons, local fields, phonons or spin–orbit coupling", "program": "dft", "known_error": "In our tests on 54 crystals with direct gaps over 1.2 eV, it missed the refractive index measured below the gap by 3% on average, while Abbe numbers were about a quarter too high, and absorption near the edge was often only half the measured."}, "notes": ["If p, d or f levels of W form a band edge, spin–orbit coupling mixes them, which can brighten a weak or forbidden transition, though not one that parity forbids, and can shrink the spread between polarisations.", "The onsets share the error of HSE06's gap. In our tests on 35 oxides of early transition metals to which it gave over 4 eV, HSE06's gap was always wider than the measured one, mostly an edge of absorption, by 1.0 eV on average.", "Coordinates of k are in the reciprocal axes of the conventional cell.", "The remaining notes are on the crystal's structure and ground state.", "The gap in r²SCAN is typically 20 to 30% too narrow, by our tests."], "structure": {"cell": {"a": 7.147, "b": 8.995, "c": 13.963, "beta": 116.85}, "sites": [["Cs", "4e", 0.0132, 0.0218, 0.2682], ["Cs", "4e", 0.3444, 0.1892, 0.0912], ["W", "4e", 0.3169, 0.7192, 0.0848], ["O", "4e", 0.0867, 0.7023, 0.6116], ["O", "4e", 0.1435, 0.7365, 0.929], ["O", "4e", 0.2067, 0.5182, 0.077], ["O", "4e", 0.2699, 0.6276, 0.4748], ["O", "4e", 0.293, 0.635, 0.6826], ["O", "4e", 0.3619, 0.5572, 0.1877], ["O", "4e", 0.381, 0.2372, 0.847], ["O", "4e", 0.4398, 0.1462, 0.431]], "relaxed_in": "r²SCAN", "starting_structure": "a calculated one from the Materials Cloud three-dimensional crystals database, as copied in the data set Massive Atomic Diversity"}, "values": {"refractive_index_at_long_wavelengths": 1.72, "electronic_permittivity": 2.97, "refractive_index_at_589_nm": 1.75, "refractive_index_at_589_nm_by_polarisation": {"at 32° from c": 1.73, "along b": 1.75, "at 58° from a": 1.77}, "birefringence_at_long_wavelengths": 0.04, "birefringence_at_589_nm": 0.039, "abbe_number": 40, "onset_of_direct_absorption_at_1_per_μm_eV": 4.33, "onset_above_band_gap_eV": 0.13, "onset_of_direct_absorption_at_10_per_μm_eV": 4.5, "direct_absorption_at_589_nm_per_μm": 0, "efficiency_of_an_ideal_solar_cell_0.5_μm_thick_by_direct_absorption_percent": 0.0}, "ground_state": {"method": "r²SCAN", "program": "dft", "energy_above_hull_meV_per_atom": 268, "magnetic_order": "none"}, "notes_on_the_results": {"notes": ["Every transition is moved up by 1.32 eV, which makes the least direct gap 4.25 eV, as in HSE06. The band gap in HSE06 is 4.21 eV, and without phonons nothing is absorbed between the two.", "The transition across r²SCAN's least direct gap, at the zone-boundary point k = (0.5, 0, 0), is forbidden or nearly so: its Kane energy 2|p|²/m is under 0.01 eV. The first transition at that point whose mean Kane energy is 1 eV or more lies 2.64 eV higher.", "Some polarisation reaches 1 per μm at 4.26 eV, and at 4.45 eV all of them do, a spread of 0.19 eV. The first polarisation lies at 21° from c and the last nearly perpendicular to the bc plane, 77° apart. In between, the strongest absorption falls back to 1.4 per μm, at 4.34 eV.", "Up to 11 eV, the mean ε₂, smoothed by 0.1 eV, has 6 peaks, of which the lowest in energy and the most prominent are 1.1 at 4.6 eV, 1.6 at 7.0 eV, 4.4 at 8.5 eV and 3.3 at 9.2 eV."]}, "run_times": {"this_property": ["HSE06 single point with band energies (44 atoms, 12 k-points, bands at 7 k-points): 49 s on 32 vCPUs (Intel Xeon).", "r²SCAN single point with independent-particle optics (44 atoms, 24 k-points, 12-point k-mesh for the optics, 337 bands, k·p interpolation between the k-points): 40 s on 16 vCPUs (AMD EPYC).", "r²SCAN single point with independent-particle optics (44 atoms, 24 k-points, 1 k-point for the optics, 96 empty bands): 22 s on 16 vCPUs (AMD EPYC).", "Together these used 43 vCPU-minutes."]}}